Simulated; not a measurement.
{"formula": "CaGeSe2", "space_group": "Pm", "property": "band gap", "method": {"name": "HSE06, without phonons or spin–orbit coupling, but for the values that name the coupling", "program": "dft", "known_error": "In our tests on 150 semiconductors to which it gave 1 to 4 eV, HSE06 missed the measured gap by 0.3 eV on average, and was up to about 1 eV too narrow in ionic ones."}, "notes": ["HSE06's band edges were sought on its k-mesh, at points where the ground state's bands lie at or near their edges, and where its own levels pointed to a narrower gap. So a place that symmetry doesn't fix is usually taken from those bands, and is only rough.", "In our tests on 16 gaps under 4 eV, HSE06 with the coupling was 0.2 eV narrower than measured on average, and it can be 1 eV narrower in an ionic crystal.", "Coordinates of k are in the reciprocal axes of the conventional cell."], "structure": {"cell": {"a": 4.203, "b": 4.056, "c": 5.879, "beta": 91.19}, "sites": [["Ca", "1a", 0, 0, 0], ["Ge", "1b", 0.4433, 0.5, 0.5369], ["Se", "1a", 0.0406, 0, 0.5036], ["Se", "1b", 0.4957, 0.5, 0.9758]], "relaxed_in": "r²SCAN+rVV10", "starting_structure": "a calculated one from the Alexandria database"}, "values": {"band_gap_eV": 1.14, "gap_type": "direct", "valence_top_at": "near k = (0.5, 0.05, −0.5)", "conduction_bottom_at": "near k = (0.5, 0.05, −0.5)", "least_direct_gap_eV": 1.14, "band_gap_with_spin_orbit_eV": 1.05}, "ground_state": {"method": "r²SCAN+rVV10", "program": "dft", "energy_above_hull_meV_per_atom": 37, "band_gap_eV": 0.95, "magnetic_order": "none"}, "notes_on_the_results": {"notes": ["The gap with spin–orbit coupling is HSE06's, less the 0.09 eV that the coupling takes from the gap in r²SCAN on this structure."]}, "run_times": {"this_property": ["HSE06 single point with band energies (4 atoms, 168 k-points, bands at 5 k-points): 14 s on 16 vCPUs (AMD EPYC).", "r²SCAN single point, 2 runs (4 atoms): 6 s (96 k-points) and 21 s (392 k-points) on 4 vCPUs (Intel Xeon).", "r²SCAN single point with band energies, 4 runs (4 atoms, 96 k-points): from 6 s (bands at 34 k-points) to 12 s (bands at 181 k-points) on 4 vCPUs, summing to 35 s.", "r²SCAN+SOC single point with band energies (4 atoms, 96 k-points, with a search for the band edges over many further k-points): 22 s on 16 vCPUs (AMD EPYC).", "Together these used 14 vCPU-minutes.", "Of these, the runs added for a study of the band edges with spin–orbit coupling (methods run: r²SCAN, r²SCAN+SOC) used 10 vCPU-minutes.", "A calculation may also rest on runs that weren't added for it."]}}